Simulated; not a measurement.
{"material": "amorphous SiO₂/largely crystalline HfO₂ with an oxide layer of 75% Ge and 25% Pa", "family": "dipole layers between amorphous silica and largely crystalline hafnia", "design": {"dopant": "Pa", "codopant": "Ge", "share": 75}, "added_cations_1e14_per_cm2": {"Ge": 5.44, "Pa": 1.81}, "method": "Learned potentials made this structure. NEP89 quenched the two films, and PET-MAD relaxed them, and then, with every mass set to 25 u, melted the middle of the stack at 5000 K, held it at 3200 K for 4.5 ps, cooled it to 1400 K in 9 ps and then to 100 K, and relaxed it. r²SCAN at 500 eV (PAW, Γ point, dipole correction) then relaxed it for up to 12 steps, towards 0.12 eV/Å. Atoms tagged 0 stayed where the potentials put them, and those tagged 2 moved as one body. The undoped stacks' and crystalline oxides' values were calculated beforehand in the DFT code, with the same PAW files. A threshold shift is the vacuum step of a blank, which is the same stack with a layer of HfO₂, less this stack's.", "check_against_measurements": "This method missed its check: for six elements, differences between mean shifts were 0.32 V off, where 0.25 was allowed and predicting no change gives 0.44. That supports a large change's direction, and not its size. The other quantities are unchecked. No measured shift was compared for Ge. No measured shift was compared for Pa.", "limits": "There is no silicon channel, gate metal or fixed charge, and the layer was put at the interface by hand. The potentials have no explicit long-range electrostatics. PET-MAD's energies favour large dipoles more than r²SCAN's do, so it probably exaggerates differences between layers. The slab's free faces can set its gap. The melt's height is fixed by an assumed volume for each oxide, which the added thickness mostly repeats.", "note": "This is one small glass. Its step scatters from glass to glass by 0.6 to 1.2 V, depending on the layer, so only the mean of many is a prediction. A state's shares are as the DFT code divides it among the atoms, and another division would give other shares.", "zero_of_the_shifts": "The blank only adds HfO₂ to HfO₂, which should shift nothing, yet its vacuum step lies 0.26 ± 0.05 V from that of the stack with no layer, for an unknown cause. So the zero of these shifts is unsure by about that much, and those from the blank were mostly more negative than the measured ones. This layer's mean shift is negative from the blank and positive from the stack with no layer, so the calculation doesn't show which way it moves a threshold.", "threshold_shift_of_all_cells_V": {"mean": -0.126, "standard_error": 0.066, "cells": 125, "mean_from_the_stack_with_no_layer": 0.135}, "r2SCAN": {"vacuum_step_hafnia_less_silica_eV": -2.002, "slab_gap_eV": 2.493, "highest_filled_state_shares": {"O": 0.93, "Si": 0.01, "Hf": 0.03, "Ge": 0.01, "Pa": 0.02}, "lowest_empty_state_shares": {"O": 0.08, "Si": 0.0, "Hf": 0.0, "Ge": 0.0, "Pa": 0.92}, "threshold_shift_V": 0.327, "largest_force_left_eV_per_angstrom": 0.081, "dopants": {"Ge": {"effective_coordination_number": 4.33, "oxygen_bond_angstrom": 1.783, "share_of_its_oxygens_on_Si": 0.39, "share_of_its_oxygens_on_Hf": 0.43}, "Pa": {"effective_coordination_number": 4.42, "oxygen_bond_angstrom": 2.11, "share_of_its_oxygens_on_Si": 0.3, "share_of_its_oxygens_on_Hf": 0.4}}, "Si_O_Si_bridges": 39, "oxygens_on_one_Si": 18, "O_O_bonds": 0}, "structure_from_the_learned_potentials": {"cell_angstrom": [10.5, 10.5, 30.0], "elements": "O O O Si O O O Si Si Si O O O O Si O O O O O O O O O O Si Si O O O Si Si O Si O O Si O O O Si Si Si O Si O O Si O O O O O O O O Si O Si O O Si Si O Si O Si Si O Si O O O Hf O O Hf O O Hf O O O Hf O O Hf Hf Hf O O Hf Hf O O O Hf Hf O O O O O O O Hf O Hf Hf Hf O O O O O O O Hf O O Hf O O Hf O Hf O O O Hf Hf O Hf O O O O O O O O Hf Hf O Ge Ge Pa O O O O O O O Ge O O Ge O Ge Ge O O O O Pa O O O", "tags": "1001110110101101100000101001101011100010000010100111001000101100001101112212211111121222211122112122221221111212122211112211211111112121122221211111111111111111111111111", "positions_angstrom": [[6.996, 0.63, 15.193], [8.244, 7.063, 5.447], [1.873, 1.411, 7.266], [6.877, 8.934, 17.809], [1.658, 2.729, 13.11], [2.388, 6.338, 10.439], [1.326, 9.439, 7.535], [6.201, 4.995, 10.781], [9.992, 2.744, 9.888], [7.905, 9.722, 8.742], [9.527, 3.505, 15.603], [9.821, 8.393, 6.725], [4.776, 10.118, 11.411], [1.28, 7.445, 13.996], [4.308, 3.884, 6.655], [2.312, 9.86, 15.154], [5.769, 3.525, 10.214], [9.495, 9.501, 9.072], [7.973, 9.884, 5.532], [5.726, 4.216, 5.932], [7.394, 2.097, 5.799], [3.8, 10.243, 7.76], [6.853, 1.155, 12.031], [7.485, 3.846, 7.849], [7.248, 5.67, 9.712], [7.238, 3.66, 6.236], [0.405, 1.994, 7.015], [0.88, 3.031, 10.617], [6.8, 4.643, 12.222], [1.698, 5.361, 8.002], [8.712, 2.814, 16.912], [2.68, 9.256, 8.383], [3.287, 3.733, 10.839], [3.172, 10.284, 11.328], [2.788, 1.327, 11.337], [7.784, 0.582, 7.862], [1.443, 4.853, 6.472], [3.001, 4.612, 5.961], [8.099, 8.763, 16.781], [8.394, 4.509, 5.457], [8.338, 4.94, 8.706], [3.43, 1.327, 7.656], [1.965, 6.646, 8.941], [0.536, 7.417, 8.998], [6.321, 4.52, 13.772], [4.382, 4.26, 8.259], [9.321, 4.201, 9.738], [0.031, 8.687, 8.128], [7.431, 8.528, 7.704], [2.545, 9.614, 9.981], [1.239, 2.471, 16.795], [4.633, 0.021, 16.209], [0.649, 3.451, 6.379], [0.347, 5.81, 5.668], [6.946, 9.844, 9.996], [4.195, 2.248, 6.568], [9.213, 5.822, 5.983], [9.158, 5.789, 7.61], [9.078, 4.239, 14.147], [9.852, 1.128, 6.135], [4.882, 5.921, 11.019], [2.157, 2.77, 11.54], [8.248, 0.815, 6.308], [3.086, 7.684, 8.323], [8.273, 8.459, 6.288], [10.147, 2.132, 8.411], [3.432, 6.273, 11.68], [4.294, 3.351, 9.614], [3.798, 1.894, 9.128], [6.39, 10.175, 11.482], [9.365, 0.449, 13.412], [1.854, 4.947, 15.414], [9.214, 1.084, 22.277], [5.291, 9.92, 22.978], [3.611, 7.676, 12.476], [4.017, 2.778, 24.176], [5.49, 6.241, 22.665], [8.86, 9.725, 20.63], [9.628, 7.927, 21.978], [3.128, 4.784, 20.242], [7.834, 2.431, 19.674], [7.719, 5.016, 14.516], [1.395, 9.084, 20.461], [2.91, 7.803, 23.922], [4.486, 4.6, 18.748], [1.122, 4.454, 22.482], [5.384, 2.708, 22.635], [7.844, 1.041, 23.813], [0.453, 6.45, 22.465], [10.257, 5.219, 13.686], [4.663, 6.341, 20.511], [8.596, 0.684, 19.209], [2.67, 4.457, 23.785], [3.471, 9.758, 24.37], [8.978, 3.934, 22.029], [7.29, 7.073, 21.576], [0.052, 2.652, 22.742], [4.17, 1.003, 19.733], [6.09, 8.189, 23.467], [6.939, 6.028, 24.163], [3.877, 4.361, 22.14], [6.405, 4.426, 22.258], [5.308, 2.512, 20.51], [8.804, 9.562, 23.776], [1.216, 8.398, 23.012], [5.392, 6.504, 18.516], [3.52, 2.038, 15.093], [5.521, 1.77, 15.868], [6.096, 3.333, 18.845], [8.065, 7.662, 23.337], [9.803, 6.012, 20.349], [9.213, 2.711, 24.295], [9.823, 8.657, 18.596], [1.539, 2.787, 24.347], [1.641, 6.212, 24.226], [1.194, 0.795, 22.807], [6.92, 10.345, 18.573], [3.481, 9.169, 16.844], [8.853, 3.105, 13.058], [1.31, 8.771, 17.278], [10.302, 9.891, 22.214], [3.944, 7.831, 22.264], [10.189, 6.46, 16.881], [0.64, 4.744, 16.922], [6.228, 0.098, 24.553], [8.94, 4.221, 20.043], [3.512, 7.535, 18.5], [4.948, 1.848, 18.01], [9.028, 1.292, 17.263], [3.228, 8.065, 20.395], [1.182, 2.434, 18.865], [1.63, 4.514, 18.65], [7.976, 4.354, 23.66], [7.095, 3.031, 16.955], [6.508, 0.979, 22.249], [2.053, 6.38, 20.938], [0.03, 2.896, 20.433], [6.738, 2.793, 24.143], [9.369, 6.087, 23.673], [3.894, 0.981, 22.299], [4.095, 6.069, 24.184], [8.692, 7.678, 20.165], [2.77, 1.177, 23.946], [0.21, 0.628, 19.139], [8.535, 1.557, 12.341], [2.67, 8.496, 13.795], [1.727, 1.433, 14.807], [3.76, 7.813, 15.205], [7.084, 9.132, 12.488], [5.449, 5.897, 16.632], [2.396, 9.903, 12.731], [7.171, 5.033, 19.232], [9.15, 1.653, 10.715], [2.613, 5.277, 12.716], [10.008, 8.208, 16.812], [5.865, 3.114, 14.368], [9.981, 8.985, 15.259], [1.028, 9.6, 18.817], [2.77, 2.51, 20.005], [5.291, 6.847, 15.183], [1.428, 5.709, 13.906], [4.548, 9.674, 20.514], [5.428, 8.42, 17.346], [6.567, 7.933, 14.809], [5.158, 5.646, 13.943], [7.993, 9.463, 14.433], [7.079, 7.719, 18.93], [2.714, 10.491, 18.492], [9.566, 3.739, 18.033]]}, "structure_after_r2SCAN": {"cell_angstrom": [10.5, 10.5, 30.0], "elements": "O O O Si O O O Si Si Si O O O O Si O O O O O O O O O O Si Si O O O Si Si O Si O O Si O O O Si Si Si O Si O O Si O O O O O O O O Si O Si O O Si Si O Si O Si Si O Si O O O Hf O O Hf O O Hf O O O Hf O O Hf Hf Hf O O Hf Hf O O O Hf Hf O O O O O O O Hf O Hf Hf Hf O O O O O O O Hf O O Hf O O Hf O Hf O O O Hf Hf O Hf O O O O O O O O Hf Hf O Ge Ge Pa O O O O O O O Ge O O Ge O Ge Ge O O O O Pa O O O", "tags": "1001110110101101100000101001101011100010000010100111001000101100001101112212211111121222211122112122221221111212122211112211211111112121122221211111111111111111111111111", "positions_angstrom": [[7.272, 0.363, 15.251], [8.244, 7.063, 5.447], [1.873, 1.411, 7.266], [7.241, 8.775, 17.723], [1.887, 2.677, 13.184], [2.457, 6.328, 10.429], [1.326, 9.439, 7.535], [6.27, 4.912, 10.792], [10.004, 2.768, 9.882], [7.905, 9.722, 8.742], [9.832, 3.508, 15.63], [9.821, 8.393, 6.725], [4.757, 10.207, 11.348], [1.491, 7.406, 14.079], [4.308, 3.884, 6.655], [2.674, 9.798, 15.148], [5.788, 3.473, 10.201], [9.495, 9.501, 9.072], [7.973, 9.884, 5.532], [5.726, 4.216, 5.932], [7.394, 2.097, 5.799], [3.8, 10.243, 7.76], [6.836, 1.214, 11.981], [7.485, 3.846, 7.849], [7.271, 5.651, 9.732], [7.238, 3.66, 6.236], [0.405, 1.994, 7.015], [0.818, 3.061, 10.753], [6.955, 4.49, 12.187], [1.698, 5.361, 8.002], [9.056, 2.782, 16.932], [2.68, 9.256, 8.383], [3.293, 3.681, 10.833], [3.146, 10.26, 11.304], [2.623, 1.255, 11.254], [7.784, 0.582, 7.862], [1.443, 4.853, 6.472], [3.001, 4.612, 5.961], [8.385, 8.436, 16.651], [8.394, 4.509, 5.457], [8.338, 4.94, 8.706], [3.43, 1.327, 7.656], [1.965, 6.646, 8.941], [0.536, 7.417, 8.998], [6.564, 4.358, 13.764], [4.382, 4.26, 8.259], [9.363, 4.231, 9.716], [0.031, 8.687, 8.128], [7.431, 8.528, 7.704], [2.528, 9.549, 9.986], [1.616, 2.428, 16.797], [4.869, -0.029, 16.317], [0.649, 3.451, 6.379], [0.347, 5.81, 5.668], [6.984, 9.811, 10.034], [4.195, 2.248, 6.568], [9.213, 5.822, 5.983], [9.158, 5.789, 7.61], [9.33, 4.144, 14.148], [9.852, 1.128, 6.135], [4.971, 5.846, 11.053], [2.164, 2.741, 11.551], [8.248, 0.815, 6.308], [3.086, 7.684, 8.323], [8.273, 8.459, 6.288], [10.147, 2.132, 8.411], [3.524, 6.256, 11.652], [4.306, 3.341, 9.605], [3.798, 1.894, 9.128], [6.363, 10.225, 11.474], [9.289, 0.222, 13.144], [2.118, 4.896, 15.406], [9.518, 1.06, 22.297], [5.595, 9.896, 22.998], [3.763, 7.646, 12.46], [4.321, 2.754, 24.195], [5.794, 6.217, 22.685], [9.194, 9.702, 20.642], [9.932, 7.9, 22.001], [3.441, 4.756, 20.261], [8.176, 2.348, 19.651], [7.957, 4.913, 14.469], [1.666, 8.987, 20.465], [3.214, 7.779, 23.942], [4.813, 4.525, 18.789], [1.426, 4.43, 22.502], [5.688, 2.684, 22.655], [8.148, 1.017, 23.833], [0.756, 6.426, 22.485], [10.481, 5.143, 13.647], [4.974, 6.312, 20.523], [8.953, 0.604, 19.162], [2.974, 4.433, 23.805], [3.775, 9.734, 24.39], [9.276, 3.906, 22.047], [7.598, 7.068, 21.584], [0.356, 2.628, 22.762], [4.483, 0.95, 19.782], [6.393, 8.165, 23.487], [7.243, 6.004, 24.182], [4.18, 4.337, 22.16], [6.708, 4.402, 22.278], [5.624, 2.467, 20.54], [9.108, 9.538, 23.796], [1.52, 8.374, 23.032], [5.728, 6.415, 18.532], [3.913, 1.962, 15.077], [5.897, 1.616, 15.908], [6.418, 3.25, 18.873], [8.369, 7.638, 23.357], [10.09, 5.989, 20.345], [9.517, 2.687, 24.315], [10.078, 8.737, 18.538], [1.843, 2.763, 24.367], [1.944, 6.188, 24.246], [1.498, 0.771, 22.827], [7.364, 10.216, 18.42], [3.802, 9.03, 16.867], [9.107, 2.923, 13.148], [1.62, 8.73, 17.274], [10.605, 9.867, 22.234], [4.248, 7.807, 22.284], [10.54, 6.482, 16.835], [0.945, 4.761, 16.946], [6.532, 0.074, 24.573], [9.242, 4.18, 20.069], [3.852, 7.461, 18.523], [5.308, 1.738, 18.067], [9.446, 1.274, 17.259], [3.552, 8.044, 20.404], [1.482, 2.44, 18.885], [1.953, 4.509, 18.666], [8.28, 4.33, 23.68], [7.436, 2.936, 16.972], [6.811, 0.955, 22.268], [2.38, 6.354, 20.972], [0.35, 2.884, 20.464], [7.042, 2.769, 24.163], [9.673, 6.063, 23.693], [4.198, 0.957, 22.319], [4.399, 6.045, 24.204], [9.004, 7.67, 20.181], [3.073, 1.153, 23.966], [0.58, 0.605, 19.169], [8.534, 1.527, 12.275], [2.888, 8.45, 13.818], [2.109, 1.404, 14.884], [4.042, 7.699, 15.198], [6.954, 9.21, 12.575], [5.728, 5.786, 16.658], [2.488, 9.835, 12.745], [7.485, 4.957, 19.244], [9.094, 1.69, 10.65], [2.763, 5.252, 12.704], [10.308, 8.232, 16.762], [6.259, 2.917, 14.374], [10.25, 9.129, 15.263], [1.351, 9.555, 18.824], [3.075, 2.458, 20.006], [5.541, 6.679, 15.176], [1.631, 5.673, 13.93], [4.902, 9.636, 20.584], [5.764, 8.312, 17.303], [6.85, 7.694, 14.701], [5.356, 5.416, 14.0], [8.218, 9.254, 14.308], [7.413, 7.634, 18.922], [3.083, 10.33, 18.578], [9.911, 3.711, 18.052]]}, "run_times": ["melt and quench of 2 cells with the learned potential PET-MAD, 64 runs (169 atoms): 3,075 to 6,263 s each on 4 vCPUs (AMD EPYC, Intel Xeon).", "r²SCAN relaxation, 128 runs (169 atoms): 196 to 2,552 s each on 16 vCPUs (AMD EPYC, Intel Xeon).", "HSE06 single point, 4 runs (169 atoms): 433 to 587 s each on 16 vCPUs (AMD EPYC)."]}